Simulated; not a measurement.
{"formula": "Ta", "space_group": "Im-3m", "property": "phonon-limited electrical resistivity", "method": {"name": "Harmonic phonons and their coupling to the electrons by linear response in PBEsol, with spin–orbit coupling, and then the Boltzmann equation, whose result our own script scales to the converged plasma energy", "program": "dft", "known_error": "In our tests on 16 heavy metals it gave 0.6 to 1.3 times the measured resistivities, and typically 0.85 times."}, "notes": ["The mesh of phonons stands for a supercell 14 Å wide. The electrons' smearing of 0.4 eV, with which the phonons were calculated, can hide a weak charge-density wave.", "The wire is a square one, whose walls scatter every electron diffusely.", "In our tests on 19 superconductors, which were without spin–orbit coupling, λ in PBEsol missed the value inferred from experiment by a factor of 1.4 on average.", "It's in PBEsol since the DFT code's linear response in r²SCAN doesn't take spin–orbit coupling.", "The remaining notes are on the crystal's structure and ground state.", "A real form can lie above another if it is made at high pressure or temperature. DFT can also misrank two forms, as r²SCAN puts rutile above anatase, and hcp Co above bcc."], "caution": "Some of these results are doubtful; see the notes after them.", "values": {"resistivity_300K_microohm_cm": 13, "resistivity_rise_300K_percent_per_K": 0.35, "resistivity_77K_microohm_cm": 2.5, "resistivity_of_8nm_wire_along_best_of_three_axes_300K_microohm_cm": 19, "current_weighted_mean_free_path_300K_nm": 3.5, "drude_lifetime_300K_fs": 4.7, "electronic_thermal_conductivity_by_wiedemann_franz_300K_W_per_m_K": 56, "plasma_energy_eV": 8.9, "root_mean_square_fermi_speed_1e6_m_per_s": 0.64, "states_of_both_spins_at_fermi_level_per_eV_per_atom": 1.3, "electron_phonon_coupling_lambda": 0.95, "transport_electron_phonon_coupling": 0.91, "phonon_energy_below_which_half_of_the_transport_coupling_lies_meV": 13}, "measured": ["The measured resistivity is 12.6 μΩ cm, the value for large thicknesses, at 294 K, on a single-crystal film (Guan, thesis, 2013).", "A measured resistivity includes scattering by defects, and in a magnet by spins.", "Measured: electron–phonon coupling constant 0.69 (empirical, from tunnelling, Tc and specific heat).", "Measured: electron–phonon coupling constant 0.7 (tunnelling).", "Measured: electron–phonon coupling constant 0.65 (by McMillan's formula, from Tc and Debye temperature, mu* = 0.13).", "Measured: plasma energy 7.2 eV (295 K, Drude fit).", "Measured: plasma energy 6.2 eV.", "Measured: resistivity 13.5 μΩ cm (bulk).", "Measured: resistivity 12.5 μΩ cm (bcc, 298 K).", "Measured: resistivity 12.4 μΩ cm (bulk)."], "structure": {"cell": {"a": 3.305}, "sites": [["Ta", "2a", 0, 0, 0]], "relaxed_in": "r²SCAN", "starting_structure": "a measured one from the Crystallography Open Database"}, "ground_state": {"method": "r²SCAN", "program": "dft", "energy_above_hull_meV_per_atom": 9, "magnetic_order": "none"}, "notes_on_the_results": {"notes": ["The values aren't for the structure given, but for the one to which it relaxes again in PBEsol without spin–orbit coupling, where its volume is 2.1% smaller.", "In μΩ cm, the resistivity is 1207 times the transport coupling, λ_tr, over the square of the plasma energy in eV, times 0.98 for how fully 300 K excites the phonons, and times 0.97 for the rest: the current favours the states that scatter least, and the bands change within kT of the Fermi level. The rise with temperature and the value at 77 K are by Ziman's formula, which at 77 K lay 10 to 80% above the full Boltzmann equation in our tests.", "The mean free path isn't scaled to the converged plasma energy, and its convergence with the mesh for the Fermi surface wasn't checked. With an eighth of the points on the mesh for the Fermi surface, the resistivity comes out 2% higher, and the wire's differs by 2%. The full mesh's density of states is within 3% of the converged one. The phonons' own mesh wasn't refined. The phonons were calculated directly at none of the wavevectors that would double the primitive cell, so an instability there could be missed.", "The remaining notes are on the crystal's structure and ground state.", "The crystal lies 9 meV per atom above another structure of this formula, a measured one (COD 2105715) in space group P-42_1m."]}, "run_times": {"this_property": ["PBEsol single point (1 atom, 8×8×8 k-mesh): 1 s on 4 vCPUs (AMD EPYC).", "PBEsol relaxation, 2 runs (1 atom): 4 s (17×17×17 k-mesh, 5 steps) and 5 s (23×23×23 k-mesh, 4 steps) on 4 vCPUs (AMD EPYC).", "PBEsol+SOC DFPT electron–phonon coupling with its ground state, Boltzmann resistivity and Eliashberg equations (1 atom, 15×15×15 k-mesh, 5×5×5 q-mesh, 42×42×42 fine k- and q-mesh): 10 min on 60 vCPUs (AMD EPYC).", "Together these used 10 vCPU-hours."]}}